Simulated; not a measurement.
{"step": "As–H + H₂O → As–OH + H₂", "site": "a dangling bond on As, backed by one As, one Ga and one In", "place": "1.4 Å into the In₀.₅Ga₀.₅As from interface 2, the lower As-terminated (001) face of In₀.₅Ga₀.₅As under Al₂O₃", "stack": "Al₂O₃ on As-terminated In₀.₅Ga₀.₅As(001)", "series": ["a molecule that takes the H off one passivated site (at H108, a dangling bond on As, backed by one As, one Ga and one In) in a stack of Al₂O₃ on As-terminated In₀.₅Ga₀.₅As(001), by the molecule", "water at one passivated site (at H108, a dangling bond on As, backed by one As, one Ga and one In) in a stack of Al₂O₃ on As-terminated In₀.₅Ga₀.₅As(001), by the passivant", "the step X–H + H₂O → X–OH + H₂ (X is the site's own atom), at the dangling bonds in a stack of Al₂O₃ on As-terminated In₀.₅Ga₀.₅As(001)"], "model": "The clean cell has 247 atoms and is 11.8 × 11.7 Å in the plane. It repeats 20 Å of In₀.₅Ga₀.₅As and 12 Å of amorphous Al₂O₃, with no vacuum. The cell is a periodic stack of 20 Å of In₀.₅Ga₀.₅As(001), at its own r²SCAN lattice in the plane, and 12 Å of amorphous Al₂O₃, of about 3.2 g/cm³. The alloy is ordered, with In and Ga in alternate planes that are normal to the interface. The channel's two faces have 13 As–Al and 4 As–H bonds, and 4 As–As between their own atoms. The film has just enough oxygen to close every shell. The learned potentials NEP89 and PET-MAD melted the film and cooled it over about 110 ps, with restraints that kept the faces' chosen bonds, the layers and a small dipole, and kept it from crystallising. It was chosen from several such quenches for a clean gap and a weak field in the channel, in r²SCAN. r²SCAN made and undid 12 defects in it, to let it settle, and relaxed its atoms and its period. A real interface has many local structures, and this is only one model. Its faces' As was allowed to bond to the film's metal but not to O, which sets a large dipole. Seven As atoms there are threefold. In HSE06 the film's bands, and probably its defects' levels with them, lie 1.7 eV lower against the channel than on a cation-terminated (001) face, and the barrier for electrons is 1.1 eV in place of 2.8. Measured barriers are nearer the latter.", "method": "Plane-wave PAW DFT in our DFT code, with waves that fade out about a cutoff of 510 eV and end at 561, the one k-point (¼, ¼, ¼) and 0.01 eV of Gaussian smearing. A model of springs sketched routes for this step, with its possible partners and the sides from which they meet. A learned potential followed those, and proposed 4 routes. The meta-GGA r²SCAN took a single point at each one's top, and relaxed the ends of each, with all atoms free in a fixed lattice. It ran a climbing-image nudged elastic band of five inner images on 1 of them. The screened hybrid HSE06 then relaxed that route's ends and band again. The values in the double range-separated hybrid HISS are single points on HSE06's structures. The values in r²SCAN+rVV10 and the GGA RPBE are single points on r²SCAN's structures. The periodic images of each stage's fitted dipole are removed by this study's own model of layered dielectrics. Every functional's start, top and end were solved with a search for lower electronic states. This is one step at one site of one model, and another mechanism can be lower. The energies have no vibrations, tunnelling or temperature.", "known_errors": "Against 10 measured activation energies of H₂'s reaction with dangling bonds and of the H's loss, with zero-point terms, HSE06 was 0.35 eV off on average (16% of their size). That missed our marks, but beat predicting no change between like cases. The others' mean misses were: HISS 0.36 eV (17%), r²SCAN 0.39 eV (18%). At the Si and Ge of a channel, its barriers counted from H₂ in the gas were on average 0.33 eV too low (21%), and its energies to free an H atom 0.48 eV too high (18%). Some of the measured barriers count from H₂ dissolved in the oxide, which could move that first error by 0.1 eV (6%) either way. Those are all in Si, SiGe, SiC or SiO₂, and no other material's, passivant's or step's energy was checked. In 162 cases drawn at random, a wider search from another seed found a top over 0.1 eV lower in r²SCAN for 11, by up to 1.05 eV (65% of its barrier). In 124 cases, VASP's r²SCAN barrier on the same structures differed by 0.01 eV on average (0.9%).", "notes": ["In HSE06 and r²SCAN the program warned that an end may lie above its minimum, which would make the barrier from it too low.", "In HSE06 and r²SCAN an atom over 5 Å away moves by over 0.4 Å between the ends, so the energies may include a change in the stack itself.", "In HSE06 the path from the end has to climb at least 0.91 eV out of a well past the top, which is more than its barrier. So no rate is given that way.", "In HSE06 the path passes a well of at least 0.91 eV, so it is more than one step, and only one of its tops was climbed.", "In HSE06 the path dips at least 0.15 eV under its start on that side of the top, so the barrier from that dip is higher.", "In r²SCAN the path passes a well of at least 0.29 eV, so it is more than one step, and only one of its tops was climbed.", "In r²SCAN the path dips at least 0.12 eV under its start on that side of the top, so the barrier from that dip is higher."], "conventions": "The reaction energy is the end's less the start's. Each is this route's own local minimum, with the reactants or the products side by side, and their lowest form can lie well under it. Atoms keep their numbers in the clean stack, but for added ones and the site's own H, which follow those, and z runs across the layers. Each near atom is given in one periodic image, so a bond may cross the cell's edge. An IAO charge is an atom's charge in our DFT code's intrinsic atomic orbitals.", "bonds_in_HSE06": {"broken": ["As8–H248", "O249–H251"], "formed": ["As8–O249", "H248–H251"]}, "barrier_eV": {"HSE06": 1.86, "HISS": 2.1, "r²SCAN": 1.63, "r²SCAN+rVV10": 1.62, "RPBE": 1.39}, "reverse_barrier_eV": {"HSE06": 0.56, "HISS": 0.66, "r²SCAN": 0.45, "r²SCAN+rVV10": 0.46, "RPBE": 0.48}, "reaction_energy_eV": {"HSE06": 1.3, "HISS": 1.44, "r²SCAN": 1.18, "r²SCAN+rVV10": 1.16, "RPBE": 0.91}, "eV over the neutral passivated site alone and H₂O in the gas": {"start": {"HSE06": -0.51, "HISS": -0.59, "r²SCAN": -0.74, "r²SCAN+rVV10": -0.95, "RPBE": 0.08}, "top": {"HSE06": 1.35, "HISS": 1.5, "r²SCAN": 0.89, "r²SCAN+rVV10": 0.67, "RPBE": 1.47}, "end": {"HSE06": 0.79, "HISS": 0.84, "r²SCAN": 0.44, "r²SCAN+rVV10": 0.21, "RPBE": 0.98}}, "agreement_of_the_functionals": {"spread_of_the_barrier": "0.71 eV, or 38% of HSE06's barrier", "all_give_the_reaction_energy_one_sign": true}, "paths": {"HSE06": {"distance_along_it_angstrom": [0.0, 1.83, 4.43, 6.98, 8.86, 11.31, 13.96], "uncorrected_energy_eV": [0.0, 0.28, 0.76, -0.15, 0.13, 1.86, 1.3], "lengths_angstrom": {"As8–H248": [1.51, 1.5, 2.1, 3.28, 3.25, 2.73, 3.13], "As8–O249": [3.26, 3.24, 3.08, 2.99, 2.94, 1.93, 1.94], "H248–H251": [2.74, 3.2, 2.83, 1.91, 2.61, 0.88, 0.75], "O249–H251": [1.01, 0.98, 0.97, 0.97, 1.42, 2.38, 2.84]}}, "r²SCAN": {"distance_along_it_angstrom": [0.0, 3.09, 4.57, 6.44, 8.89, 10.99, 12.13], "uncorrected_energy_eV": [0.0, 0.17, -0.12, 0.01, 1.63, 1.2, 1.19], "lengths_angstrom": {"As8–H248": [1.5, 2.52, 3.3, 3.24, 2.75, 3.24, 3.1], "As8–O249": [3.27, 3.0, 3.0, 2.91, 1.95, 1.97, 1.97], "H248–H251": [2.69, 1.94, 1.81, 2.53, 0.87, 0.75, 0.75], "O249–H251": [1.02, 0.97, 0.97, 1.3, 2.38, 2.75, 2.84]}}}, "hydrogen's_vibrations_in_r²SCAN": {"moving_atoms_with_all_others_held": ["H248", "H251"], "harmonic_modes_per_cm": {"start": [551, 732, 783, 1263, 2234, 2617], "top": [336, 532, 887, 918, 1013, 2283], "end": [240, 296, 355, 468, 500, 4195]}, "note": "The top's unstable mode needs atoms that are held here, so it isn't among these, and the top's zero-point term keeps a mode too many.", "zero_point_energy_to_add_eV": {"barrier": {"H": -0.137, "D": -0.097}, "reverse_barrier": {"H": -0.005, "D": -0.004}, "reaction_energy": {"H": -0.132, "D": -0.093}}}, "rates": {"about": "Estimates as (kT/h) exp(−barrier/kT), with any zero-point term above, and with no entropy or tunnelling. They are for atoms that already lie as at that end, so the supply of a reactant isn't in them. A barrier under 0.15 eV has none, nor has a path with no top between its ends, or an end that is held or that lies over a dip. The isotope ratio is from the harmonic partition functions of the modes above. An error of 0.1 eV is a factor of 18 at 125 °C, and of 6 at 400 °C.", "reverse at 125 °C": {"log10_per_second": {"r²SCAN": 7.3, "r²SCAN+rVV10": 7.2, "RPBE": 6.9}, "spread_in_decades": 0.4, "rate_over_that_with_D_for_every_moving_H": 1.6}, "reverse at 400 °C": {"log10_per_second": {"r²SCAN": 9.8, "r²SCAN+rVV10": 9.7, "RPBE": 9.6}, "spread_in_decades": 0.2, "rate_over_that_with_D_for_every_moving_H": 1.4}}, "electrons_in_HSE06": {"gap of In₀.₅Ga₀.₅As, eV": 0.52, "start": {"iao_charges": {"H248": -0.01, "O249": -0.66, "H250": 0.38, "H251": 0.35, "As8": 0.07}}, "top": {"iao_charges": {"H248": 0.05, "O249": -0.69, "H250": 0.39, "H251": -0.1, "As8": 0.41}}, "end": {"iao_charges": {"H248": -0.03, "O249": -0.68, "H250": 0.4, "H251": 0.04, "As8": 0.4}}}, "ends_in_HSE06": {"start": [{"atom": "H248", "bonds_angstrom": {"As8": 1.505}}, {"atom": "O249", "bonds_angstrom": {"H250": 0.966, "H251": 1.009, "Al182": 1.913}, "bond_angles_degrees": [107.5, 110.9, 120.0]}, {"atom": "H250", "bonds_angstrom": {"O249": 0.966}}, {"atom": "H251", "bonds_angstrom": {"O249": 1.009}}, {"atom": "As8", "bonds_angstrom": {"H248": 1.505, "As7": 2.452, "Ga14": 2.561, "In11": 2.726}, "bond_angles_degrees": [91.3, 102.1, 103.2, 117.6, 118.4, 121.8]}], "end": [{"atom": "H248", "bonds_angstrom": {"H251": 0.753}}, {"atom": "O249", "bonds_angstrom": {"H250": 0.965, "As8": 1.943, "Al182": 2.043}, "bond_angles_degrees": [105.8, 110.5, 143.7]}, {"atom": "H250", "bonds_angstrom": {"O249": 0.965}}, {"atom": "H251", "bonds_angstrom": {"H248": 0.753}}, {"atom": "As8", "bonds_angstrom": {"O249": 1.943, "As7": 2.527, "In11": 2.706, "Ga14": 2.744}, "bond_angles_degrees": [95.6, 99.4, 110.0, 112.3, 113.3, 122.7]}]}, "near_atoms_in_HSE06_angstrom": {"start": {"H251": [0.82, -0.54, -1.3], "H248": [-1.76, -1.48, -1.2], "As8": [-1.79, -1.85, 0.25], "O249": [0.47, -1.17, -2.0], "As1": [1.79, 1.16, -0.32], "Ga14": [-2.78, 0.25, 1.32], "In11": [0.47, -2.92, 1.33], "H250": [-0.21, -1.72, -1.59], "Al182": [0.1, -0.25, -3.63], "In9": [0.56, 3.02, 1.06], "O241": [-1.58, 0.2, -3.1], "O159": [1.84, 0.23, -3.55], "Ga10": [3.36, -0.03, 1.09], "Al130": [2.87, 1.25, -2.5], "Al147": [-2.61, 1.6, -2.57], "As5": [-3.24, 2.33, -0.24], "O193": [-1.22, 2.73, -3.36], "As7": [-3.17, -3.83, -0.22], "As23": [-4.04, -1.33, 2.76], "Al233": [-2.92, -0.91, -3.52], "O167": [-2.23, -2.46, -3.3], "O136": [0.62, -1.71, -4.62], "O131": [3.07, -2.52, -3.16], "O205": [-4.07, 0.24, -2.77], "As3": [1.29, -5.02, -0.07], "O156": [-0.25, -4.17, -2.98], "Al124": [2.44, -1.4, -4.49], "Al111": [-2.17, -4.11, -2.72], "Al173": [0.05, -3.4, -4.58], "Al118": [1.19, -5.2, -2.51]}, "top, those over 0.1 Å from the start": {"H251": [0.0, 0.0, 0.0], "H248": [0.74, 0.47, -0.14], "As8": [-1.2, -1.46, -0.11], "O249": [-0.27, -1.53, -1.8], "As1": [2.28, 1.63, -0.19], "Ga14": [-2.62, 0.49, 1.14], "In11": [0.61, -2.78, 1.36], "H250": [-0.16, -2.47, -2.03], "Al182": [-0.1, -0.42, -3.47], "In9": [0.7, 3.25, 1.15], "O241": [-1.75, 0.18, -3.07], "O159": [1.6, 0.07, -3.28], "Ga10": [3.57, 0.08, 1.15], "Al130": [2.75, 1.21, -2.51], "Al147": [-2.73, 1.59, -2.58], "As5": [-3.24, 2.48, -0.32], "O193": [-1.34, 2.71, -3.37], "As7": [-2.91, -3.65, -0.33], "As23": [-3.75, -1.25, 2.54], "Al233": [-3.08, -0.94, -3.51], "O167": [-2.39, -2.5, -3.41], "O136": [0.5, -1.82, -4.49], "O131": [2.96, -2.59, -3.1], "O205": [-4.21, 0.21, -2.74], "As3": [1.45, -4.86, -0.06], "Al124": [2.31, -1.46, -4.39], "Al111": [-2.29, -4.12, -2.74], "Al173": [-0.02, -3.51, -4.59], "Al118": [1.1, -5.27, -2.45]}, "end, those over 0.1 Å from the start": {"H251": [0.07, 1.27, -0.92], "H248": [-0.68, 1.28, -0.96], "As8": [-1.36, -1.64, -0.09], "O249": [-0.28, -1.44, -1.7], "As1": [2.75, 1.99, -0.21], "Ga14": [-2.58, 0.48, 1.14], "In11": [0.6, -2.77, 1.4], "H250": [0.42, -2.1, -1.63], "Al182": [-0.12, -0.42, -3.46], "In9": [0.8, 3.17, 1.08], "O241": [-1.77, 0.14, -3.08], "O159": [1.59, 0.05, -3.22], "Ga10": [3.54, 0.14, 1.09], "Al130": [2.74, 1.19, -2.47], "Al147": [-2.75, 1.56, -2.59], "As5": [-3.26, 2.45, -0.32], "O193": [-1.37, 2.69, -3.37], "As7": [-2.9, -3.63, -0.33], "As23": [-3.71, -1.23, 2.58], "Al233": [-3.1, -0.97, -3.52], "O167": [-2.39, -2.52, -3.41], "O136": [0.5, -1.83, -4.46], "O131": [2.95, -2.61, -3.08], "O205": [-4.23, 0.18, -2.75], "As3": [1.47, -4.83, -0.05], "O156": [-0.33, -4.26, -2.97], "Al124": [2.31, -1.46, -4.37], "Al173": [-0.02, -3.53, -4.58], "Al118": [1.06, -5.32, -2.43]}}, "run_times": ["r²SCAN relaxation in our DFT code (247 atoms): 162 s on 16 vCPUs (AMD EPYC).", "r²SCAN single point with a search for lower states in our DFT code, 5 runs (247 to 250 atoms): 107 to 223 s each on 32 vCPUs (AMD EPYC, Intel Xeon).", "sketches of the reaction's routes from a model of springs: 3 s on 2 vCPUs (Intel Xeon).", "searches for saddles and their ends with a learned potential, and not DFT (250 atoms): 117 s on one shared H100.", "r²SCAN single point in our DFT code, 4 runs (250 atoms): 72 to 154 s each on 16 vCPUs (AMD EPYC, AMD EPYC 9755, Intel Xeon).", "r²SCAN relaxation of a reaction's end in our DFT code, 10 runs (250 atoms): 162 to 871 s each on 16 vCPUs (AMD EPYC, Intel Xeon).", "r²SCAN elastic band in our DFT code (250 atoms): 2,973 s on 32 vCPUs (AMD EPYC).", "HSE06 relaxation in our DFT code (247 atoms): 280 s on 32 vCPUs (AMD EPYC).", "HSE06 single point with a search for lower states in our DFT code (247 atoms): 54 s on one H200.", "HSE06 relaxation of a reaction's end in our DFT code, 2 runs (250 atoms): 733 to 1,383 s each on 32 vCPUs (Intel Xeon).", "HSE06 elastic band in our DFT code (250 atoms): 324 s on one H100.", "HSE06 single point with a search for lower states in our DFT code, 4 runs (250 atoms): 53 to 76 s each on one H100.", "HISS single point with a search for lower states in our DFT code, 4 runs (250 atoms): 67 to 95 s each on one H100.", "HISS single point with a search for lower states in our DFT code (247 atoms): 81 s on one H200.", "RPBE single point with a search for lower states in our DFT code, 5 runs (247 to 250 atoms): 78 to 206 s each on 32 vCPUs (AMD EPYC, Intel Xeon).", "r²SCAN+rVV10 single point with a search for lower states in our DFT code, 5 runs (247 to 250 atoms): 88 to 288 s each on 32 vCPUs (AMD EPYC, Intel Xeon).", "r²SCAN displacements of hydrogen in our DFT code, 3 runs (250 atoms): 607 to 1,412 s each on 16 vCPUs (Intel Xeon)."]}